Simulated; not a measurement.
{"formula": "Ca2SiS4", "space_group": "Pnma", "property": "point defect", "of": {"defect": "Li on Ca's site", "site": ["Ca", "4a", 0, 0, 0]}, "method": {"name": "DD-RSH-CAM supercell at one k-point, with the atoms held where r²SCAN left them after a search in PBEsol, and corrected for its size", "program": "VASP 6.6.1, with our DFT code for the band gap and the permittivities, and pydefect 0.10.1 for the correction", "known_error": "Four deep acceptors' levels were 0.4 to 1.2 eV deeper than measured."}, "notes": ["VASP then ran DD-RSH-CAM on four of the defect's structures and on the perfect cell, with the atoms held. Those are the states that were stable in r²SCAN or might become so, and the hybrid hasn't tested any other charge. The valence-band top is the perfect cell's highest level, moved by r²SCAN's step from its k-point to the true top, and the gap of 5.3 eV is DD-RSH-CAM's by our DFT code. DD-RSH-CAM's share of exact exchange falls from 100% at short range to 24% at long range, which is the inverse of the crystal's electronic permittivity, and is half way between at 0.4 Å.", "This Li has no valence electron left to give once the defect's charge is −1, so at +1 the further holes are on the host's atoms. Only the nearest neighbours are listed, so longer bonds may be left out.", "The remaining notes are on the crystal's structure and ground state.", "The gap in r²SCAN is typically 20 to 30% too narrow, by our tests."], "caution": "Some of these results are doubtful; see the notes after them.", "values": {"host_band_gap_eV": 5.28, "stable_charges": [1, -1], "further_charges_may_be_stable": true, "transition_levels": [{"charges": "+1/-1", "above_valence_band_eV": 1.33, "below_conduction_band_eV": 3.95}]}, "structure": {"cell": {"a": 13.585, "b": 8.19, "c": 6.218}, "sites": [["Ca", "4a", 0, 0, 0], ["Ca", "4c", 0.227, 0.25, 0.4828], ["Si", "4c", 0.4067, 0.25, 0.9055], ["S", "4c", 0.0532, 0.25, 0.7223], ["S", "4c", 0.4074, 0.25, 0.2455], ["S", "8d", 0.167, 0.5438, 0.2688]], "relaxed_in": "r²SCAN", "starting_structure": "a calculated one from the Materials Project"}, "ground_state": {"method": "r²SCAN", "program": "our DFT code", "energy_above_hull_meV_per_atom": 0, "magnetic_order": "none"}, "notes_on_the_results": {"notes": ["Charges from +3 to −1 were calculated, in a supercell of 56 atoms whose images lie 10.3 Å apart. There, at one mean-value k-point, away from Γ, VASP relaxed 16 defect structures with PBEsol, and then, with r²SCAN, the best at each charge that the defect held. A relaxation stops, often at its first step in the second functional, once it is predicted to gain under 4 meV more in the first or 8 meV in the second, and that gain is counted. One that runs out of steps may have up to 50 meV left. The size correction (after Kumagai and Oba) uses a static permittivity of 7.5 to 8.0 by axis. Of two sites it is on the one that is lowest at a charge of −1, by 0.03 eV in PBEsol. Its other charges were started only there, and on another site its levels may differ.", "As the Fermi level rises through the gap, the defect's charge goes from +1 to −1. (+1/−1) lies 1.33 eV above the valence-band top and 3.95 eV below the conduction-band bottom. It takes more than one electron at once, but there the charge 0 lies 0.05 eV higher, so near that a negative U isn't shown.", "Counting from the valence-band top, the study from r²SCAN's energies, in HSE06's gap of 4.3 eV, has (+1/0) unsettled at 0.12 eV; (0/−1) at 1.10 eV. That puts (0/−1) 3.15 eV below HSE06's conduction-band bottom. That study's energy at a charge of 0 isn't plain r²SCAN's, whose self-interaction tends to spread a carrier. The trapped hole's energy is taken from its orbital, as calculated in the same structure without that carrier.", "At a charge of −1, it has 6 S at 2.62 to 2.87 Å, where Ca had 6 S at 2.77 to 2.88 Å. At a charge of +1, it has 3 S at 2.37 to 2.44 Å, where Ca had 6 S at 2.77 to 2.88 Å (of which 3 S are now 3.00 to 3.47 Å away), and lies 1.0 Å off the site, and 2 S atoms have moved 0.7 Å towards the defect's site, and two S have formed a bond of 2.14 Å.", "With self-interaction taken out, the study in r²SCAN traps a hole 1.10 eV from the valence-band top, at a charge of 0. Methods can differ by half an eV or more on such a carrier, even on one structure.", "The remaining notes are on the crystal's structure and ground state.", "Learned potentials relaxed some other structures of this formula and put them higher, and DFT didn't calculate them, so one may still be lower."]}, "run_times": {"this_property": ["Our DFT code, r²SCAN DFPT permittivity and Born charges with their ground state (28 atoms, 18 k-points, further k-points of its own for the field's response): 26 s on 16 vCPUs (AMD EPYC).", "Our DFT code, RPA@r²SCAN dielectric matrix at one q-point with its ground state (28 atoms, 2 k-points, 2,886 empty bands, 100 eV screening cutoff): 4.5 min on 16 vCPUs (AMD EPYC).", "Our DFT code, DD-RSH-CAM single point (28 atoms, 8 k-points): 2.4 min on 16 vCPUs (AMD EPYC).", "Our DFT code, DD-RSH-CAM's screened stand-in single point with band energies (28 atoms, 8 k-points, bands at 1 k-point): 2.4 min on 16 vCPUs (AMD EPYC).", "Our DFT code, r²SCAN single point (28 atoms, 18 k-points): 15 s on 4 vCPUs (Intel Xeon 6975P-C).", "Our DFT code, HSE06 single point with band energies (28 atoms, 8 k-points, bands at 1 k-point): 2.2 min on 16 vCPUs (AMD EPYC).", "Our DFT code, r²SCAN single point with band energies (28 atoms, 32 k-points, bands at 4 k-points): 11 s on 16 vCPUs (AMD EPYC).", "Our DFT code, r²SCAN DFPT Γ-point phonons, permittivity and Born charges with their ground state (28 atoms, 18 k-points, further k-points of its own for the field's response): 91 s on 16 vCPUs (AMD EPYC).", "pydefect, finite-size charge corrections, 24 runs: 2 to 3 s each on 4 vCPUs, summing to 52 s.", "Its runs, timed or not, include those on the perfect crystal, and the semilocal search for the defect's structures."]}}